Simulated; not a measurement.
{"formula": "C10H13BrO4S", "space_group": "P-1", "property": "spin–orbit splittings at the band edges", "method": {"name": "r²SCAN with spin–orbit coupling", "program": "dft", "known_error": "In our tests on 11 semiconductors with no atom heavier than tellurium, r²SCAN's split-off energies were typically 5% under the measured ones (in Carrier and Wei, arXiv:cond-mat/0403409), while its gaps are usually too narrow, and its spin splittings have had only one test against measurement (Sakano et al., arXiv:1205.3005)."}, "notes": ["The bands, and so the gap, were made self-consistent with spin–orbit coupling, with no atom moved.", "The crystal has an inversion, which with time reversal keeps every level twofold, so no band's spins are split.", "Coordinates of k are in the reciprocal axes of the conventional cell.", "The remaining notes are on the crystal's structure and ground state.", "In a crystal of molecules, the gap in r²SCAN+rVV10 was typically 35 to 45% narrower than by G₀W₀ in our tests."], "values": {"r²SCAN_gap_without_the_coupling_eV": 3.75, "r²SCAN_gap_with_the_coupling_eV": 3.75, "valence_top_at": "zone-boundary point k = (0.5, 0.5, 0.5)", "conduction_bottom_at": "zone-boundary point k = (0, 0, 0.5)", "valence_spin_splitting_meV": 0, "valence_spin_splitting_coefficient_α_eV_Å": 0, "conduction_spin_splitting_meV": 0, "conduction_spin_splitting_coefficient_α_eV_Å": 0}, "structure": {"cell": {"a": 5.985, "b": 9.065, "c": 10.554, "alpha": 88.83, "beta": 85.99, "gamma": 77.58}, "sites": [["C", "2i", 0.0289, 0.2569, 0.4016], ["C", "2i", 0.0457, 0.6648, 0.8235], ["C", "2i", 0.072, 0.7618, 0.4645], ["C", "2i", 0.1512, 0.6823, 0.6906], ["C", "2i", 0.1862, 0.7446, 0.0096], ["C", "2i", 0.2734, 0.8336, 0.4636], ["C", "2i", 0.2798, 0.665, 0.1271], ["C", "2i", 0.3283, 0.8565, 0.9603], ["C", "2i", 0.3392, 0.7741, 0.692], ["C", "2i", 0.3916, 0.8401, 0.5653], ["H", "2i", 0.0591, 0.1721, 0.5934], ["H", "2i", 0.0053, 0.7987, 0.0251], ["H", "2i", 0.1191, 0.1467, 0.364], ["H", "2i", 0.1248, 0.6515, 0.4177], ["H", "2i", 0.1523, 0.3298, 0.4003], ["H", "2i", 0.1696, 0.5917, 0.1661], ["H", "2i", 0.2898, 0.7489, 0.1977], ["H", "2i", 0.2979, 0.9551, 0.0222], ["H", "2i", 0.3308, 0.8798, 0.3744], ["H", "2i", 0.4517, 0.5973, 0.1052], ["H", "2i", 0.4946, 0.7065, 0.73], ["H", "2i", 0.4622, 0.107, 0.4415], ["H", "2i", 0.5109, 0.8041, 0.9526], ["O", "2i", 0.0129, 0.9881, 0.8076], ["O", "2i", 0.1571, 0.3185, 0.1499], ["O", "2i", 0.2076, 0.6334, 0.9086], ["O", "2i", 0.4074, 0.037, 0.7747], ["S", "2i", 0.2595, 0.933, 0.8065], ["Br", "2i", 0.3047, 0.4707, 0.6419]], "relaxed_in": "r²SCAN+rVV10", "starting_structure": "a measured one from the Crystallography Open Database"}, "ground_state": {"method": "r²SCAN+rVV10", "program": "dft", "energy_above_hull_meV_per_atom": 228, "magnetic_order": "none"}, "notes_on_the_results": {"notes": ["Without the coupling, neither edge is a threefold level that lies clear of the other bands, so no split-off energy is given."]}, "run_times": {"this_property": ["r²SCAN single point, 2 runs (58 atoms): 8 s (20 k-points) and 18 s (72 k-points) on 16 vCPUs (AMD EPYC).", "r²SCAN single point with band energies, 3 runs (58 atoms, 20 k-points): from 10 s (bands at 15 k-points) to 26 s (bands at 76 k-points) on 16 vCPUs (AMD EPYC), summing to 50 s.", "r²SCAN+SOC single point with band energies (58 atoms, 20 k-points, with a search for the band edges over many further k-points): 29 s on 16 vCPUs (AMD EPYC).", "Together these used 28 vCPU-minutes."]}}